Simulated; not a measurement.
{"formula": "SrYCuSe3", "space_group": "Cmcm", "property": "Bader charges", "method": {"name": "r²SCAN, with Bader's analysis of the density", "program": "our DFT code", "known_error": "In our tests on over 100 crystals, our DFT code's and VASP's mean charges of an element differed by 0.01 e in the median, and by about 0.3 e at most, in perchlorates, where our DFT code's match a calculation with all the electrons."}, "notes": ["A Bader charge is not an oxidation state: in a salt it's usually smaller, and in an alloy it also counts how the atoms share the space.", "Our own script averages the atoms' charges, and gives any maximum of the density on a bond between two like atoms of a non-metal or metalloid to those atoms.", "The remaining notes are on the crystal's structure and ground state.", "r²SCAN puts Cu's and Ag's filled d levels too high, so such a compound's gap is typically 0.6 to 1.1 eV too narrow, and can close."], "structure": {"cell": {"a": 4.088, "b": 13.546, "c": 10.622}, "sites": [["Sr", "4c", 0, 0.2487, 0.25], ["Y", "4a", 0, 0, 0], ["Cu", "4c", 0, 0.5284, 0.25], ["Se", "4c", 0, 0.9222, 0.25], ["Se", "8f", 0, 0.3616, 0.5677]], "relaxed_in": "r²SCAN", "starting_structure": "a calculated one, made by putting other elements into a structure from the Materials Project or the Crystallography Open Database and relaxing it with the learned potential PET-OMat"}, "values": {"mean_charges_e": {"Sr": 1.54, "Y": 1.95, "Cu": 0.28, "Se": -1.26}, "mean_basin_volumes_Å3": {"Sr": 19.5, "Y": 14.8, "Cu": 14.6, "Se": 32.7}}, "ground_state": {"method": "r²SCAN", "program": "our DFT code", "energy_above_hull_meV_per_atom": 0, "magnetic_order": "none"}, "run_times": {"this_property": ["Our DFT code, r²SCAN single point with Bader charges (12 atoms, 144 k-points): 30 s on 4 vCPUs (AMD EPYC)."]}}